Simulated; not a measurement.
{"formula": "Co3(PO4)2", "space_group": "P2_1/c", "property": "surface energy and band edges", "of": {"face": "(0 1 1)", "termination": "O (out of PO), with Co at 0.80 Å, O at 1.02 Å, P (out of PO) at 1.27 Å and O at 1.67 Å beneath it as cut"}, "method": {"name": "r²SCAN+U (U = 2.3 eV on Co) on a slab, with HSE06 for the band edges that are marked so", "program": "dft", "known_error": "Magnets with a gap are untested, and on ten faces of other crystals ionisation energies were on average 0.8 eV too low in r²SCAN and 0.4 eV off in HSE06, and up to 1.7 and 1.1 too low. No slab in those tests had a U."}, "notes": ["The slab was started in the crystal's magnetic order, and no other was tried at the face.", "The band edges are the crystal's own, and leave out the face's states in the gap.", "The moments are sizes, for each element's outermost atoms, however deep those lie. Each is within a sphere whose radius is about 0.4 of its atom's shortest bond, so a change in that bond at the face changes the value by that alone.", "The cut isn't flat, but goes round some atoms.", "The cut breaks 10.5 Co–O (1.98 to 2.18 Å) bonds per nm², for the two new faces together.", "The slab is bare and stoichiometric. A learned potential (PET-OMat) chose its cut and starting positions, from which r²SCAN+U relaxed it, with its middle held. A reconstruction may have been missed.", "The remaining notes are on the crystal's structure and ground state.", "In our tests on oxides, the gap in r²SCAN with a U missed measured ones by 0.5 eV on average, and was about as often too wide as too narrow.", "r²SCAN+U can choose the wrong magnetic order, or give one to a crystal that really has none."], "caution": "Some of these results are doubtful; see the notes after them.", "structure": {"cell": {"a": 5.064, "b": 8.371, "c": 8.798, "beta": 120.79}, "sites": [["Co", "2a", 0, 0, 0], ["Co", "4e", 0.0195, 0.1395, 0.6147], ["P", "4e", 0.3425, 0.6944, 0.3027], ["O", "4e", 0.1955, 0.6371, 0.7441], ["O", "4e", 0.1889, 0.5795, 0.1431], ["O", "4e", 0.2767, 0.6432, 0.4472], ["O", "4e", 0.3102, 0.1951, 0.1267]], "relaxed_in": "r²SCAN+U (U = 2.3 eV on Co)", "starting_structure": "a measured one from the Crystallography Open Database", "slab": {"atoms": 156, "thickness_A": 16.8, "surface_cell": {"a": 10.13, "b": 12.14, "gamma": 111.8}}}, "values": {"surface_energy_J_per_m2": 0.64, "ionisation_energy_eV": 7.24, "electron_affinity_eV": 3.63, "ionisation_energy_hse06_eV": 7.77, "electron_affinity_hse06_eV": 3.04, "gap_at_face_eV": 3.24, "filled_surface_states_above_valence_top_eV": 0.23, "empty_surface_states_below_conduction_bottom_eV": 0.13, "tensile_surface_stress_averaged_over_directions_N_per_m": 0.9, "outer_atoms_move_out_from_slab_middle_A": {"O": -0.15}, "moment_within_spheres_of_topmost_atoms_μB": {"Co": 2.47}, "their_moment_within_spheres_in_the_crystal_μB": {"Co": 2.55}}, "ground_state": {"method": "r²SCAN+U", "program": "dft", "energy_above_hull_meV_per_atom": 0, "magnetic_order": "antiferromagnetic"}, "notes_on_the_results": {"notes": ["In HSE06 the crystal and the slab may have their open shells in different states, so its band edges are less sure.", "In the slab's middle, the orbitals that have a U started from the crystal's own filling. Near its faces they went on from a thinner slab's, which had started from that too. The free atoms were slightly shaken. Some or all of the outer Co ions ended in another filling than the crystal's. The outer ions' other fillings weren't searched, and one may lie lower."]}, "run_times": {"this_property": ["The learned potential PET-OMat, first guess at the structure, which DFT may not use (52 atoms): 14 s on 4 vCPUs (Intel Xeon).", "The learned potential PET-OMat, screening and relaxations of candidate slabs, 6 runs: from 9 s (at most 96 atoms) to 20 min (at most 200 atoms, 12 faces) on 16 vCPUs, summing to 28 min.", "r²SCAN+U relaxation in a fixed cell, 8 runs (spin-polarised): from 2.2 min (52 atoms, 20 k-points, 6 steps) to 22 min (104 atoms, 4 k-points, cell with vacuum, 28 steps) on 16 vCPUs (Intel Xeon), summing to 89 min.", "r²SCAN+U single point, 10 runs (spin-polarised): from 29 s (52 atoms, 20 k-points) to 5.2 min (156 atoms, 6 k-points, cell with vacuum) on 16 vCPUs (Intel Xeon), summing to 26 min.", "r²SCAN+U single point with band energies, 4 runs (spin-polarised): from 23 s (52 atoms, 12 k-points, bands at 1 k-point) to 18 min (156 atoms, 6 k-points, bands at 17 k-points, cell with vacuum) on 16 vCPUs (Intel Xeon), summing to 32 min.", "HSE06 single point (52 atoms, 12 k-points, spin-polarised): 86 s on 16 vCPUs (AMD EPYC).", "HSE06 single point (104 atoms, 2 k-points, spin-polarised, cell with vacuum): 2.5 h on 32 vCPUs (AMD EPYC).", "HSE06 single point, with its SCF unconverged (104 atoms, 4 k-points, spin-polarised, cell with vacuum): 65 min on 32 vCPUs (Intel Xeon).", "HSE06 single point, unfinished (104 atoms, 4 k-points, spin-polarised, cell with vacuum): 20 h on 32 vCPUs (Intel Xeon).", "Together these used 802 vCPU-hours.", "These runs were for 3 cuts of its faces together."]}}